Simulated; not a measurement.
{"formula": "Mg4Se3S", "space_group": "Pmn2_1", "property": "phonon spectrum", "method": {"name": "harmonic phonons by finite displacements in r²SCAN+rVV10", "program": "The DFT code for the forces and phonopy 4.13 for the interpolation, with our own scripts for the force constants and sums", "known_error": "In our tests of r²SCAN on insulators without moments, the highest optical frequency at Γ, without any longitudinal shift, was typically 1.3% from the measured one (91 crystals) and the entropy at 298 K 1.2% (62), with nine in ten within about 6 and 4%, but one soft polar mode was 30% too low."}, "notes": ["The force constants are from frozen waves at 8 distinct wavevectors, on a superlattice that is at least 13 Å across.", "The LO–TO splitting is from Born charges and ε∞ found by perturbation theory with r²SCAN.", "The optical frequencies at Γ are without the shift of the longitudinal modes.", "The sums over the modes are given whether or not the crystal survives to each temperature, and leave out anharmonicity and thermal expansion.", "An instability between the calculated wavevectors could be missed, as could a weak one to a uniform strain.", "The Debye temperature is that of a Debye spectrum with the same mean frequency, and can lie far from the usual one, which rests on the sound waves.", "The dispersion's lines are in the reciprocal axes of the conventional cell, and run from Γ up to the wave that doubles the primitive cell. A point with * is interpolated, which is least sure for the lowest branches, and can make a real mode imaginary. At ζ = 0 the longitudinal modes have their shift for that direction.", "Wavevectors q are in the reciprocal axes of the conventional cell.", "The remaining notes are on the crystal's structure and ground state.", "The gap in r²SCAN+rVV10 is typically 20 to 30% too narrow, by our tests."], "caution": "The crystal's structure or ground state is in some doubt; see the notes after the results.", "structure": {"cell": {"a": 8.323, "b": 7.207, "c": 6.699}, "sites": [["Mg", "2a", 0, 0.1541, 0], ["Mg", "2a", 0, 0.8302, 0.4823], ["Mg", "4b", 0.2429, 0.6712, 0.0006], ["Se", "2a", 0, 0.163, 0.6161], ["Se", "4b", 0.2492, 0.3322, 0.1167], ["S", "2a", 0, 0.8316, 0.1162]], "relaxed_in": "r²SCAN+rVV10", "starting_structure": "a calculated one from the Alexandria database"}, "values": {"has_imaginary_modes": false, "highest_frequency_cm-1": 384, "optical_frequencies_at_gamma_cm-1": [58, 63, 66, 84, 86, 87, 94, 95, 99, 114, 117, 118, 120, 128, 145, 168, 179, 189, 190, 197, 201, 264, 265, 265, 266, 269, 274, 277, 277, 277, 278, 281, 289, 291, 291, 298, 301, 312, 322, 326, 328, 330, 331, 338, 343], "highest_longitudinal_frequency_at_gamma_cm-1": 384, "frequencies_at_zone_boundary_cm-1": {"q = (0, 1/2, 0)": [43, 47, 52, 55, 59, 63, 80, 81, 86, 88, 95, 96, 103, 115, 116, 123, 125, 128, 168, 180, 185, 195, 196, 197, 263, 265, 266, 266, 270, 271, 272, 275, 277, 278, 285, 289, 296, 302, 305, 307, 319, 326, 328, 328, 331, 337, 351, 376], "q = (1/2, 0, 0)": [47, 47, 48, 48, 81, 81, 91, 91, 98, 98, 99, 99, 111, 111, 117, 117, 131, 131, 173, 173, 186, 186, 193, 193, 264, 264, 266, 266, 271, 271, 275, 275, 281, 281, 288, 288, 290, 290, 299, 299, 316, 316, 326, 326, 332, 332, 369, 369], "q = (0, 0, 1/2)": [48, 48, 48, 48, 66, 66, 70, 70, 81, 81, 82, 82, 108, 108, 113, 113, 126, 126, 183, 183, 190, 190, 200, 200, 265, 265, 266, 266, 276, 276, 276, 276, 278, 278, 292, 292, 306, 306, 312, 312, 330, 330, 333, 333, 333, 333, 358, 358], "q = (1/2, 0, 1/2)": [62, 62, 67, 67, 70, 70, 76, 76, 78, 78, 85, 85, 115, 115, 119, 119, 131, 131, 160, 160, 191, 191, 198, 198, 264, 264, 269, 269, 273, 273, 275, 275, 279, 279, 293, 293, 302, 302, 312, 312, 327, 327, 330, 330, 335, 335, 362, 362], "q = (1/2, 1/2, 0)": [65, 65, 67, 67, 68, 68, 74, 74, 94, 94, 97, 97, 120, 120, 126, 126, 128, 128, 155, 155, 187, 187, 195, 195, 263, 263, 267, 267, 270, 270, 274, 274, 277, 277, 288, 288, 296, 296, 300, 300, 324, 324, 329, 329, 335, 335, 364, 364], "q = (0, 1/2, 1/2)": [65, 65, 68, 68, 72, 72, 73, 73, 76, 76, 85, 85, 86, 86, 93, 93, 140, 140, 166, 166, 195, 195, 200, 200, 265, 265, 269, 269, 270, 270, 272, 272, 277, 277, 293, 293, 311, 311, 318, 318, 330, 330, 336, 336, 338, 338, 361, 361], "q = (1/2, 1/2, 1/2)": [71, 71, 72, 72, 74, 74, 82, 82, 83, 83, 91, 91, 94, 94, 96, 96, 150, 150, 176, 176, 179, 179, 181, 181, 267, 267, 268, 268, 270, 270, 274, 274, 275, 275, 300, 300, 304, 304, 308, 308, 335, 335, 338, 338, 347, 347, 351, 351]}, "dispersion_cm-1": {"(ζ, 0, 0)": {"ζ = 0": [0, 0, 0, 58, 63, 66, 84, 86, 87, 94, 95, 99, 114, 117, 118, 120, 128, 145, 168, 179, 189, 190, 197, 201, 264, 265, 266, 266, 269, 274, 277, 277, 278, 278, 289, 291, 291, 298, 300, 301, 311, 322, 326, 330, 331, 338, 343, 382], "ζ = 1/4*": [24, 24, 49, 67, 68, 74, 74, 84, 92, 98, 101, 105, 105, 112, 120, 122, 127, 137, 171, 181, 183, 189, 194, 198, 264, 265, 266, 266, 268, 274, 276, 276, 279, 280, 288, 289, 290, 293, 300, 302, 312, 319, 326, 328, 331, 336, 354, 379], "ζ = 1/2": [47, 47, 48, 48, 81, 81, 91, 91, 98, 98, 99, 99, 111, 111, 117, 117, 131, 131, 173, 173, 186, 186, 193, 193, 264, 264, 266, 266, 271, 271, 275, 275, 281, 281, 288, 288, 290, 290, 299, 299, 316, 316, 326, 326, 332, 332, 369, 369]}, "(0, ζ, 0)": {"ζ = 0": [0, 0, 0, 58, 63, 66, 84, 86, 87, 94, 95, 99, 114, 117, 118, 120, 128, 145, 168, 179, 189, 190, 197, 201, 264, 265, 265, 266, 269, 274, 277, 277, 278, 281, 289, 291, 291, 292, 298, 311, 313, 323, 326, 329, 331, 331, 343, 384], "ζ = 1/4*": [26, 27, 56, 57, 69, 75, 75, 78, 86, 88, 90, 96, 102, 104, 118, 125, 130, 144, 171, 175, 192, 193, 193, 200, 264, 264, 265, 266, 269, 272, 277, 277, 278, 278, 288, 290, 295, 296, 302, 306, 318, 326, 327, 328, 330, 340, 342, 381], "ζ = 1/2": [43, 47, 52, 55, 59, 63, 80, 81, 86, 88, 95, 96, 103, 115, 116, 123, 125, 128, 168, 180, 185, 195, 196, 197, 263, 265, 266, 266, 270, 271, 272, 275, 277, 278, 285, 289, 296, 302, 305, 307, 319, 326, 328, 328, 331, 337, 351, 376]}, "(0, 0, ζ)": {"ζ = 0": [0, 0, 0, 58, 63, 66, 84, 86, 87, 94, 95, 99, 114, 117, 118, 120, 128, 145, 168, 179, 189, 190, 197, 201, 264, 265, 266, 269, 274, 277, 277, 277, 278, 281, 289, 291, 291, 295, 298, 301, 312, 322, 329, 330, 331, 338, 343, 378], "ζ = 1/4*": [27, 28, 59, 60, 63, 66, 73, 74, 84, 85, 91, 93, 103, 106, 113, 114, 119, 153, 179, 183, 189, 192, 192, 200, 265, 265, 266, 267, 275, 276, 276, 277, 278, 280, 291, 294, 299, 301, 301, 307, 321, 327, 329, 331, 335, 340, 342, 372], "ζ = 1/2": [48, 48, 48, 48, 66, 66, 70, 70, 81, 81, 82, 82, 108, 108, 113, 113, 126, 126, 183, 183, 190, 190, 200, 200, 265, 265, 266, 266, 276, 276, 276, 276, 278, 278, 292, 292, 306, 306, 312, 312, 330, 330, 333, 333, 333, 333, 358, 358]}}, "density_of_states": {"bin_width_cm-1": 20, "percent_of_modes": [0, 1, 4, 11, 10, 7, 3, 1, 4, 9, 0, 0, 0, 20, 7, 7, 11, 3, 2, 0]}, "mean_frequency_cm-1": 206, "mean_frequency_by_element_cm-1": {"Mg": 252, "Se": 136, "S": 236}, "debye_temperature_of_the_mean_frequency_K": 396, "widest_gap_cm-1": 61, "branch_groups": [{"branches": 24, "range_cm-1": [0, 202], "kinetic_energy_percent": {"Se": 62, "Mg": 25, "S": 13}}, {"branches": 24, "range_cm-1": [263, 384], "kinetic_energy_percent": {"Mg": 75, "Se": 13, "S": 12}}], "zero_point_energy_meV_per_atom": 38.4, "vibrational_free_energy_meV_per_atom": {"50 K": 38, "100 K": 34, "200 K": 17, "298 K": -9, "600 K": -133, "1000 K": -356}, "vibrational_entropy_J_per_K_mol_atoms": {"50 K": 3.5, "100 K": 10.1, "200 K": 21.9, "298 K": 30.5, "600 K": 47.0, "1000 K": 59.5}, "isochoric_heat_capacity_J_per_K_mol_atoms": {"50 K": 6.3, "100 K": 13.2, "200 K": 20.3, "298 K": 22.6, "600 K": 24.3, "1000 K": 24.7}, "isochoric_specific_heat_at_298_K_J_per_g_K": 0.494, "mean_on_site_force_constant_N_per_m": {"Mg": 102, "Se": 114, "S": 124}, "rms_displacement_along_one_axis_at_298_K_Å": {"Mg": 0.122, "Se": 0.114, "S": 0.111}, "rms_displacement_along_one_axis_at_0_K_Å": {"Mg": 0.061, "Se": 0.047, "S": 0.055}, "rms_displacement_by_axis_at_298_K_Å": {"Mg": {"a": 0.119, "b": 0.12, "c": 0.127}, "Se": {"a": 0.112, "b": 0.113, "c": 0.117}, "S": {"a": 0.109, "b": 0.111, "c": 0.114}}}, "ground_state": {"method": "r²SCAN+rVV10", "program": "dft", "energy_above_hull_meV_per_atom": 29, "magnetic_order": "none"}, "notes_on_the_results": {"notes": ["The zone's boundary is listed only where a wave doubles the cell. The softest mode there has 69% of its kinetic energy on Se and 25% on Mg, and moves the atoms mostly along a.", "The remaining notes are on the crystal's structure and ground state.", "Learned potentials relaxed some other structures of this formula and put them higher, and DFT didn't calculate them, so one may still be lower."]}, "run_times": {"this_property": ["r²SCAN+rVV10 single point (16 atoms, 4×4×4 k-mesh): 41 s on 4 vCPUs (AMD EPYC).", "r²SCAN+rVV10 single point, 118 runs: from 12 s (16 atoms, 4×4×4 k-mesh) to 71 s (32 atoms, 32 k-points) on 16 vCPUs, summing to 58 min.", "r²SCAN DFPT permittivity and Born charges with their ground state (16 atoms, 24 k-points, further k-points of its own for the field's response): 23 s on 16 vCPUs (AMD EPYC).", "phonopy, phonon spectrum and thermal properties from given force constants (16 atoms): 4 s on 4 vCPUs (Intel Xeon).", "phonopy, phonon density of states from given force constants (16 atoms): 1 s on 4 vCPUs (Intel Xeon).", "phonopy, phonon dispersion from given force constants (16 atoms): 2 s on 4 vCPUs (Intel Xeon).", "Together these used 16 vCPU-hours."]}}